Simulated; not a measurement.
{"formula": "YbMgAu", "space_group": "Pnma", "property": "Bader charges", "method": {"name": "r²SCAN, with Bader's analysis of the density", "program": "our DFT code", "known_error": "In our tests on over 100 crystals, our DFT code's and VASP's mean charges of an element differed by 0.01 e in the median, and by about 0.3 e at most, in perchlorates, where our DFT code's match a calculation with all the electrons."}, "notes": ["A Bader charge is not an oxidation state: in a salt it's usually smaller, and in an alloy it also counts how the atoms share the space.", "Our own script averages the atoms' charges, and gives any maximum of the density on a bond between two like atoms of a non-metal or metalloid to those atoms.", "Electrons between the atoms, as in an electride, count as an atom's unless the density has a maximum there.", "The values leave out spin–orbit coupling.", "The remaining notes are on the crystal's structure and ground state.", "r²SCAN binds trivalent Yb too weakly, by about 0.6 eV for each Yb atom beyond its usual error, and divalent YbCl₂ by 0.4, in our tests against measurement. It also puts Yb's filled 4f levels too high, which narrows the gap of a compound of divalent Yb or closes it."], "caution": "The crystal's structure or ground state is in some doubt; see the notes after the results.", "values": {"mean_charges_e": {"Yb": 1.33, "Mg": 1.4, "Au": -2.73}, "mean_basin_volumes_Å3": {"Yb": 18.3, "Mg": 8.0, "Au": 41.9}}, "structure": {"cell": {"a": 7.271, "b": 4.344, "c": 8.634}, "sites": [["Yb", "4c", 0.0379, 0.25, 0.1744], ["Mg", "4c", 0.1369, 0.25, 0.5597], ["Au", "4c", 0.2591, 0.25, 0.8713]], "relaxed_in": "r²SCAN", "starting_structure": "a measured one from the Crystallography Open Database"}, "ground_state": {"method": "r²SCAN", "program": "our DFT code", "energy_above_hull_meV_per_atom": 0, "magnetic_order": "none"}, "notes_on_the_results": {"notes": ["The remaining notes are on the crystal's structure and ground state.", "Learned potentials relaxed some other structures of this formula and put them higher, and DFT didn't calculate them, so one may still be lower.", "Spin–orbit coupling takes the ground state's density of states at the Fermi level from 0.74 to 1.41 per eV per atom. So large a change may come from a sharp peak, and is then unreliable."]}, "run_times": {"this_property": ["Our DFT code, r²SCAN single point with Bader charges (12 atoms, 320 k-points): 27 s on 16 vCPUs (AMD EPYC)."]}}